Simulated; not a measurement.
{"formula": "BaZnSiO4", "space_group": "P6_3", "property": "surface energy and band edges", "of": {"face": "(1 0 -1 1)", "terminations": ["O (out of ZnO3), with Zn at 1.03 Å, O at 1.41 Å, Si at 1.50 Å, BaO (out of BaO2) at 1.61 Å and ZnO at 1.85 Å beneath it as cut", "O (out of BaO2), with O at 0.37 Å, Ba at 0.78 Å, Si at 1.10 Å, O at 1.26 Å, ZnO2 (out of ZnO3) at 1.58 Å and BaO at 1.75 Å beneath it as cut"]}, "method": {"name": "r²SCAN on a slab", "program": "dft"}, "notes": ["The cut isn't flat, but goes round some atoms.", "The cut breaks 13.1 Ba–O (2.71 to 3.03 Å) and 6.5 Zn–O (1.94 to 1.96 Å) bonds per nm², for the two new faces together.", "The slab's two sides differ, so its energy and stress are their means, and any pair of numbers is in the order of the terminations.", "The slab is bare and stoichiometric. A learned potential (PET-OMat) chose its cut.", "The remaining notes are on the crystal's structure and ground state.", "The gap in r²SCAN is typically 20 to 30% too narrow, by our tests."], "caution": "Some of these results are doubtful; see the notes after them.", "values": {"mean_surface_energy_J_per_m2": null, "ionisation_energy_eV": null, "electron_affinity_eV": null}, "structure": {"cell": {"a": 9.097, "c": 8.727}, "sites": [["Ba", "2a", 0, 0, 0], ["Ba", "2b", "1/3", "2/3", 0.0291], ["Ba", "2b", "1/3", "2/3", 0.5301], ["Zn", "6c", 0.0107, 0.3299, 0.2171], ["Si", "6c", 0.0119, 0.3399, 0.8185], ["O", "6c", 0.0657, 0.3486, 0.9979], ["O", "6c", 0.0882, 0.2344, 0.7297], ["O", "6c", 0.0957, 0.5349, 0.757], ["O", "6c", 0.1945, 0.7616, 0.3009]], "relaxed_in": "r²SCAN", "starting_structure": "a calculated one from the Materials Project", "slab": {"atoms": 126, "thickness_A": 17.5, "surface_cell": {"a": 9.1, "b": 12.61, "gamma": 68.8}}}, "ground_state": {"method": "r²SCAN", "program": "dft", "energy_above_hull_meV_per_atom": 10, "magnetic_order": "none"}, "notes_on_the_results": {"notes": ["Those differ slightly, which adds to the error of any difference between the runs, and can by itself fail a check.", "As cut, the slab has an electric field inside, from a polar cut or from charge that passes between its sides, and it wasn't relaxed. Another termination of this face needn't have one. Such a field tilts a slab's levels, and makes its energy depend on its thickness. So its figures are unreliable, and none is given as a value."], "on_the_method": {"known_error": "None applies, since it gives no value."}}, "run_times": {"this_property": ["The learned potential PET-OMat, first guess at the structure, which DFT may not use (42 atoms): 9 s on 4 vCPUs (AMD EPYC).", "The learned potential PET-OMat, screening and relaxations of candidate slabs, 6 runs: from 1.9 min (at most 128 atoms, 1 face) to 12 min (at most 200 atoms, 5 faces) on 16 vCPUs, summing to 36 min.", "r²SCAN relaxation in a fixed cell, 4 runs (4 k-points, cell with vacuum): from 76 s (84 atoms, 7 steps) to 6.2 min (210 atoms, 7 steps) on 16 vCPUs (Intel Xeon), summing to 11 min.", "r²SCAN single point, 5 runs: from 37 s (42 atoms, 3×3×3 k-mesh) to 2.5 min (84 atoms, 9 k-points, cell with vacuum) on 4 vCPUs (Intel Xeon), summing to 6.8 min.", "r²SCAN single point, 17 runs: from 28 s (126 atoms, 2 k-points, cell with vacuum) to 36 min (210 atoms, 18 k-points, cell with vacuum) on 16 vCPUs (Intel Xeon), summing to 1.9 h.", "r²SCAN single point (42 atoms, 288 k-points): 4 s on one H100 GPU.", "r²SCAN single point with band energies, 2 runs (bands at 14 k-points, cell with vacuum): 2.7 min (126 atoms, 9 k-points) and 8.3 min (210 atoms, 6 k-points) on 16 vCPUs (Intel Xeon).", "r²SCAN single point with band energies, 2 runs (42 atoms, bands at 1 k-point): 25 s (12 k-points) and 43 s (3×3×3 k-mesh) on 4 vCPUs (Intel Xeon).", "r²SCAN single point, 2 runs (126 atoms, cell with vacuum): 4.2 min (9 k-points) and 9.4 min (36 k-points) on 16 vCPUs (Intel Xeon).", "HSE06 single point with band energies (42 atoms, 12 k-points, bands at 2 k-points): 46 s on 16 vCPUs (Intel Xeon).", "HSE06 single point (126 atoms, 2 k-points, cell with vacuum): 2.4 min on 16 vCPUs (Intel Xeon).", "Together these used 50 vCPU-hours and 4 s of an H100.", "These runs were for 8 cuts of its faces together."]}}